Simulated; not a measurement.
{"formula": "CaMn2(P2O7)2", "space_group": "P1", "property": "band gap and magnetic moments under pressure", "method": {"name": "r²SCAN+U (U = 1.7 eV on Mn), from cells of slightly less and more volume with the shape and atoms relaxed, at 0 K", "program": "dft", "known_error": "In our tests of r²SCAN on nine mostly stiff crystals without moments, the gap's dE/d ln V was on average 1.0 eV from the measured one and its dE/dP 7 meV per GPa, though a soft crystal's error per GPa can be many times that, and those tests say nothing of a magnet's slopes."}, "notes": ["The remaining notes are on the crystal's structure and ground state.", "In our tests on oxides, the gap in r²SCAN with a U missed measured ones by 0.5 eV on average, and was about as often too wide as too narrow.", "r²SCAN+U can choose the wrong magnetic order, or give one to a crystal that really has none."], "caution": "The crystal's structure or ground state is in some doubt; see the notes after the results.", "structure": {"cell": {"a": 5.223, "b": 6.018, "c": 10.263, "alpha": 74.87, "beta": 86.92, "gamma": 74.64}, "sites": [["Ca", "1a", -0.0006, 0.0036, -0.0009], ["Mn", "1a", 0.0772, 0.9471, 0.6351], ["Mn", "1a", 0.0941, 0.5938, 0.2806], ["P", "1a", 0.2138, 0.4431, 0.5893], ["P", "1a", 0.5203, 0.045, 0.7798], ["P", "1a", 0.6461, 0.5006, 0.1226], ["P", "1a", 0.9319, 0.118, 0.3301], ["O", "1a", 0.0187, 0.9385, 0.2433], ["O", "1a", 0.0345, 0.2784, 0.5969], ["O", "1a", 0.0948, 0.6236, 0.6692], ["O", "1a", 0.1367, 0.2626, 0.3172], ["O", "1a", 0.274, 0.5605, 0.4439], ["O", "1a", 0.3688, 0.0969, 0.9009], ["O", "1a", 0.354, 0.6325, 0.114], ["O", "1a", 0.4173, 0.8784, 0.7177], ["O", "1a", 0.4884, 0.2885, 0.6595], ["O", "1a", 0.6639, 0.3003, 0.2669], ["O", "1a", 0.7583, 0.373, 0.018], ["O", "1a", 0.8205, 0.9628, 0.8032], ["O", "1a", 0.8151, 0.6647, 0.1477], ["O", "1a", 0.8724, -0.0009, 0.4724]], "relaxed_in": "r²SCAN+U (U = 1.7 eV on Mn)", "starting_structure": "a calculated one from the Alexandria database"}, "values": {"gap_slope_with_pressure_meV_per_GPa": 64.5, "gap_slope_with_log_volume_eV": -2.96, "least_direct_gap_slope_with_log_volume_eV": -2.76, "log_moment_slope_with_log_volume": 0.05, "hydrostatic_bulk_modulus_GPa": 45.8}, "ground_state": {"method": "r²SCAN+U", "program": "dft", "energy_above_hull_meV_per_atom": 42, "band_gap_eV": 1.68, "magnetic_order": "ferromagnetic", "kind_of_order_is_decided_in_this_method": false}, "notes_on_the_results": {"notes": ["With 2% less and more volume (steps of 0.02 in ln V), and the shape and atoms relaxed, in the same magnetic order, the pressure changes by +0.94 and −0.89 GPa, which is a bulk modulus of 45.8 GPa. Each 1% of volume changes a by 0.42%, b by 0.18% and c by 0.33%, and the angles too.", "The r²SCAN+U gap changes by +58 meV when squeezed and by −60 meV when stretched, so dE/d ln V is −2.96 eV and dE/dP is 64.5 meV per GPa.", "The least direct gap changes by +56 meV when squeezed and by −54 meV when stretched, so its dE/d ln V is −2.76 eV and its dE/dP is 60.2 meV per GPa.", "The integral of the spin density's size, which is 0.40 μB per atom, changes by −0.09% when squeezed and by +0.10% when stretched, so d ln m/d ln V is 0.05. The net moment doesn't change.", "The remaining notes are on the crystal's structure and ground state.", "Another structure of this formula, one from the Materials Project in space group P1 too but with its atoms arranged differently, lies 14 meV per atom below the crystal.", "The magnetic order is undecided, since the lowest states are too close to rank with confidence."]}, "run_times": {"this_property": ["r²SCAN+U relaxation in a fixed cell, 11 runs (21 atoms, 126 k-points, spin-polarised): from 38 s (3 steps) to 2.5 min (7 steps) on 16 vCPUs, summing to 13 min.", "r²SCAN+U single point with band energies, 3 runs (21 atoms, 126 k-points, spin-polarised): from 25 s (bands at 69 k-points) to 88 s (bands at 64 k-points) on 16 vCPUs, summing to 2.4 min.", "Together these used 4.1 vCPU-hours."]}}